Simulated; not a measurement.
{"formula": "C5H6ClNO4S2", "space_group": "P2_1/c", "property": "Bader charges", "method": {"name": "r²SCAN+rVV10, with Bader's analysis of the density", "program": "our DFT code", "known_error": "In our tests on over 100 crystals, our DFT code's and VASP's mean charges of an element differed by 0.01 e in the median, and by about 0.3 e at most, in perchlorates, where our DFT code's match a calculation with all the electrons."}, "notes": ["Sites are numbered by element in the order of the structure's list, and are given only where an element's atoms differ by 0.05 e or more.", "A Bader charge is not an oxidation state: in a salt it's usually smaller, and in an alloy it also counts how the atoms share the space.", "Our own script averages the atoms' charges, and gives any maximum of the density on a bond between two like atoms of a non-metal or metalloid to those atoms.", "The remaining notes are on the crystal's structure and ground state.", "In a crystal of molecules, the gap in r²SCAN+rVV10 was typically 35 to 45% narrower than by G₀W₀ in our tests."], "values": {"mean_charges_e": {"C": 1.04, "H": 0.13, "O": -1.19, "N": -1.33, "S": 0.17, "Cl": -0.19}, "charges_of_unlike_sites_e": {"C1": 0.42, "C2": 2.19, "C3": -0.02, "C4": 1.47, "C5": 1.12, "H1": 0.07, "H2": 0.05, "H3": 0.02, "H4": 0.02, "H5": 0.53, "H6": 0.06, "O1": -1.22, "O2": -1.15, "O3": -1.22, "O4": -1.17}, "mean_basin_volumes_Å3": {"C": 6.7, "H": 5.8, "O": 16.1, "N": 13.1, "S": 24.1, "Cl": 28.9}}, "structure": {"cell": {"a": 4.912, "b": 11.507, "c": 16.147, "beta": 97.31}, "sites": [["C", "4e", 0.0293, 0.1376, 0.1002], ["C", "4e", 0.0914, 0.1591, 0.5957], ["C", "4e", 0.2308, 0.604, 0.4542], ["C", "4e", 0.2291, 0.5428, 0.0821], ["C", "4e", 0.3633, 0.7267, 0.7209], ["H", "4e", 0.0061, 0.6572, 0.3361], ["H", "4e", 0.187, 0.0711, 0.1016], ["H", "4e", 0.192, 0.5888, 0.5183], ["H", "4e", 0.3094, 0.5238, 0.4299], ["H", "4e", 0.3872, 0.0947, 0.5254], ["H", "4e", 0.387, 0.6713, 0.4543], ["O", "4e", 0.0785, 0.64, 0.8576], ["O", "4e", 0.1572, 0.2387, 0.0667], ["O", "4e", 0.3642, 0.6146, 0.05], ["O", "4e", 0.4975, 0.7018, 0.2602], ["N", "4e", 0.2457, 0.0728, 0.5645], ["S", "4e", -0.0054, 0.5818, 0.1558], ["S", "4e", 0.0553, 0.7421, 0.6531], ["Cl", "4e", 0.4608, 0.5777, 0.7207]], "relaxed_in": "r²SCAN+rVV10", "starting_structure": "a measured one from the Crystallography Open Database"}, "ground_state": {"method": "r²SCAN+rVV10", "program": "our DFT code", "energy_above_hull_meV_per_atom": 211, "magnetic_order": "none"}, "run_times": {"this_property": ["Our DFT code, r²SCAN+rVV10 single point with Bader charges (76 atoms, 48 k-points): 88 s on 16 vCPUs (Intel Xeon)."]}}